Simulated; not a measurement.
{"formula": "LiInSi2O6", "space_group": "C2/c", "property": "phonon spectrum", "method": {"name": "harmonic phonons by finite displacements in r²SCAN", "program": "The DFT code for the forces and phonopy 4.13 for the interpolation, with our own scripts for the force constants and sums", "known_error": "In our tests of r²SCAN on insulators without moments, the highest optical frequency at Γ, without any longitudinal shift, was typically 1.3% from the measured one (91 crystals) and the entropy at 298 K 1.2% (62), with nine in ten within about 6 and 4%, but one soft polar mode was 30% too low."}, "notes": ["The force constants are from frozen waves at 6 distinct wavevectors, on a superlattice that is at least 10 Å across.", "The LO–TO splitting is from Born charges and ε∞ found by perturbation theory with r²SCAN.", "The optical frequencies at Γ are without the shift of the longitudinal modes.", "The sums over the modes are given whether or not the crystal survives to each temperature, and leave out anharmonicity and thermal expansion.", "An instability between the calculated wavevectors could be missed, as could a weak one to a uniform strain.", "The Debye temperature is that of a Debye spectrum with the same mean frequency, and can lie far from the usual one, which rests on the sound waves.", "The dispersion's lines are in the reciprocal axes of the conventional cell, and run from Γ up to the wave that doubles the primitive cell. A point with * is interpolated, which is least sure for the lowest branches, and can make a real mode imaginary. At ζ = 0 the longitudinal modes have their shift for that direction.", "Wavevectors q are in the reciprocal axes of the conventional cell.", "The remaining notes are on the crystal's structure and ground state.", "The gap in r²SCAN is typically 20 to 30% too narrow, by our tests."], "structure": {"cell": {"a": 9.813, "b": 9.103, "c": 5.392, "beta": 110.57}, "sites": [["Li", "4e", 0, 0.242, 0.25], ["In", "4e", 0, 0.8918, 0.25], ["Si", "8f", 0.1979, 0.4151, 0.7192], ["O", "8f", 0.1229, 0.083, 0.1641], ["O", "8f", 0.1267, 0.2569, 0.6304], ["O", "8f", 0.1466, 0.4805, 0.9554]], "relaxed_in": "r²SCAN", "starting_structure": "a measured one from the Crystallography Open Database"}, "values": {"has_imaginary_modes": false, "highest_frequency_cm-1": 1156, "optical_frequencies_at_gamma_cm-1": [103, 110, 115, 140, 142, 142, 171, 179, 192, 216, 224, 227, 249, 278, 286, 294, 296, 306, 310, 316, 331, 337, 351, 361, 364, 381, 399, 402, 417, 440, 446, 448, 467, 478, 499, 502, 529, 531, 541, 546, 562, 615, 652, 771, 772, 826, 840, 858, 933, 997, 1002, 1005, 1017, 1024, 1024, 1057, 1063], "highest_longitudinal_frequency_at_gamma_cm-1": 1156, "frequencies_at_zone_boundary_cm-1": {"q = (1, 0, 0)": [48, 94, 107, 121, 122, 126, 129, 143, 150, 164, 175, 204, 210, 231, 240, 268, 276, 276, 296, 302, 307, 308, 315, 318, 325, 343, 375, 376, 396, 401, 402, 436, 439, 441, 461, 468, 478, 497, 497, 520, 530, 533, 546, 566, 636, 655, 764, 779, 836, 853, 867, 967, 975, 998, 1000, 1007, 1010, 1055, 1086, 1119], "q = (1/2, 1/2, 0)": [65, 82, 89, 92, 113, 126, 131, 151, 151, 167, 180, 192, 201, 224, 240, 258, 277, 280, 292, 305, 312, 312, 326, 330, 345, 349, 353, 357, 378, 392, 420, 424, 433, 459, 463, 465, 486, 488, 518, 520, 530, 544, 549, 556, 627, 655, 768, 775, 832, 846, 915, 919, 983, 1000, 1006, 1010, 1040, 1041, 1064, 1128], "q = (1/2, 1/2, 1/2)": [81, 87, 109, 115, 139, 144, 162, 168, 175, 184, 213, 213, 235, 238, 254, 258, 262, 278, 290, 291, 300, 304, 314, 316, 324, 343, 363, 374, 374, 382, 423, 427, 431, 450, 453, 480, 482, 494, 501, 515, 543, 544, 563, 573, 674, 678, 700, 702, 842, 845, 890, 893, 990, 1003, 1017, 1032, 1063, 1069, 1086, 1092], "q = (0, 0, 1/2)": [89, 89, 94, 94, 141, 141, 163, 163, 180, 180, 218, 218, 230, 230, 261, 261, 276, 276, 288, 288, 297, 297, 312, 312, 333, 333, 359, 359, 384, 384, 424, 424, 439, 439, 466, 466, 487, 487, 519, 519, 544, 544, 573, 573, 676, 676, 697, 697, 852, 852, 887, 887, 1007, 1007, 1010, 1010, 1062, 1062, 1099, 1099], "q = (1, 0, 1/2)": [106, 106, 123, 123, 136, 136, 158, 158, 182, 182, 227, 227, 238, 238, 256, 256, 266, 266, 288, 288, 292, 292, 309, 309, 342, 342, 359, 359, 394, 394, 422, 422, 436, 436, 471, 471, 480, 480, 505, 505, 551, 551, 566, 566, 668, 668, 704, 704, 848, 848, 889, 889, 988, 988, 1040, 1040, 1068, 1068, 1080, 1080]}, "dispersion_cm-1": {"(ζ, 0, 0)": {"ζ = 0": [0, 0, 0, 103, 110, 115, 140, 142, 142, 171, 189, 192, 216, 224, 227, 249, 278, 289, 294, 296, 306, 316, 331, 337, 339, 361, 364, 381, 383, 399, 402, 426, 440, 447, 448, 467, 479, 499, 502, 531, 531, 541, 546, 562, 632, 652, 771, 772, 826, 840, 933, 952, 997, 1004, 1005, 1017, 1024, 1057, 1063, 1079], "ζ = 1/2*": [58, 66, 93, 105, 108, 122, 126, 142, 150, 167, 175, 184, 217, 234, 241, 260, 280, 285, 286, 296, 307, 309, 314, 334, 337, 354, 365, 381, 385, 402, 404, 426, 433, 455, 456, 470, 475, 499, 499, 525, 529, 538, 545, 563, 634, 655, 766, 777, 831, 845, 902, 959, 985, 1001, 1006, 1010, 1015, 1055, 1078, 1102], "ζ = 1": [48, 94, 107, 121, 122, 126, 129, 143, 150, 164, 175, 204, 210, 231, 240, 268, 276, 276, 296, 302, 307, 308, 315, 318, 325, 343, 375, 376, 396, 401, 402, 436, 439, 441, 461, 468, 478, 497, 497, 520, 530, 533, 546, 566, 636, 655, 764, 779, 836, 853, 867, 967, 975, 998, 1000, 1007, 1010, 1055, 1086, 1119]}, "(0, ζ, 0)": {"ζ = 0": [0, 0, 0, 103, 110, 115, 140, 142, 164, 171, 179, 192, 216, 224, 227, 252, 278, 286, 294, 306, 310, 316, 318, 331, 337, 351, 361, 364, 387, 399, 410, 417, 446, 448, 467, 469, 478, 499, 525, 529, 531, 541, 560, 562, 615, 652, 772, 772, 834, 840, 858, 933, 997, 1002, 1005, 1024, 1024, 1033, 1063, 1156], "ζ = 1/2*": [61, 78, 104, 104, 116, 120, 129, 133, 149, 170, 177, 202, 204, 215, 243, 267, 278, 279, 296, 304, 310, 316, 318, 320, 335, 346, 357, 368, 386, 395, 410, 429, 445, 456, 457, 464, 486, 487, 517, 523, 530, 538, 549, 562, 628, 655, 768, 775, 835, 847, 861, 949, 987, 1001, 1005, 1016, 1016, 1052, 1061, 1143], "ζ = 1": [48, 94, 107, 121, 122, 126, 129, 143, 150, 164, 175, 204, 210, 231, 240, 268, 276, 276, 296, 302, 307, 308, 315, 318, 325, 343, 375, 376, 396, 401, 402, 436, 439, 441, 461, 468, 478, 497, 497, 520, 530, 533, 546, 566, 636, 655, 764, 779, 836, 853, 867, 967, 975, 998, 1000, 1007, 1010, 1055, 1086, 1119]}, "(0, 0, ζ)": {"ζ = 0": [0, 0, 0, 103, 111, 115, 140, 142, 142, 171, 181, 192, 222, 224, 227, 249, 278, 286, 294, 296, 306, 312, 316, 331, 337, 353, 361, 364, 381, 399, 402, 418, 440, 447, 448, 467, 499, 502, 528, 531, 541, 546, 562, 592, 615, 652, 771, 772, 826, 840, 872, 933, 997, 1005, 1017, 1019, 1024, 1057, 1063, 1120], "ζ = 1/4*": [55, 63, 96, 110, 122, 143, 151, 153, 172, 181, 184, 201, 223, 226, 243, 246, 269, 272, 283, 290, 298, 311, 311, 321, 335, 352, 360, 372, 375, 404, 413, 423, 429, 450, 460, 474, 483, 496, 530, 532, 536, 545, 555, 590, 627, 661, 734, 749, 839, 856, 865, 920, 1003, 1005, 1011, 1015, 1044, 1064, 1072, 1115], "ζ = 1/2": [89, 89, 94, 94, 141, 141, 163, 163, 180, 180, 218, 218, 230, 230, 261, 261, 276, 276, 288, 288, 297, 297, 312, 312, 333, 333, 359, 359, 384, 384, 424, 424, 439, 439, 466, 466, 487, 487, 519, 519, 544, 544, 573, 573, 676, 676, 697, 697, 852, 852, 887, 887, 1007, 1007, 1010, 1010, 1062, 1062, 1099, 1099]}}, "density_of_states": {"bin_width_cm-1": 100, "percent_of_modes": [4, 15, 15, 16, 13, 10, 4, 3, 5, 4, 10, 1]}, "mean_frequency_cm-1": 477, "mean_frequency_by_element_cm-1": {"Li": 361, "In": 178, "Si": 590, "O": 509}, "debye_temperature_of_the_mean_frequency_K": 916, "widest_gap_cm-1": 47, "branch_groups": [{"branches": 44, "range_cm-1": [0, 595], "kinetic_energy_percent": {"O": 59, "Si": 14, "In": 14, "Li": 14}}, {"branches": 4, "range_cm-1": [615, 779], "kinetic_energy_percent": {"Si": 55, "O": 43}}, {"branches": 4, "range_cm-1": [826, 967], "kinetic_energy_percent": {"O": 68, "Si": 32}}, {"branches": 8, "range_cm-1": [975, 1156], "kinetic_energy_percent": {"O": 72, "Si": 28}}], "zero_point_energy_meV_per_atom": 88.8, "vibrational_free_energy_meV_per_atom": {"50 K": 89, "100 K": 88, "200 K": 81, "298 K": 69, "600 K": -2, "1000 K": -147}, "vibrational_entropy_J_per_K_mol_atoms": {"50 K": 0.7, "100 K": 3.2, "200 K": 9.4, "298 K": 15.2, "600 K": 28.8, "1000 K": 40.4}, "isochoric_heat_capacity_J_per_K_mol_atoms": {"50 K": 1.8, "100 K": 5.8, "200 K": 12.4, "298 K": 16.5, "600 K": 21.8, "1000 K": 23.7}, "isochoric_specific_heat_at_298_K_J_per_g_K": 0.601, "mean_on_site_force_constant_N_per_m": {"Li": 58, "In": 299, "Si": 733, "O": 330}, "rms_displacement_along_one_axis_at_298_K_Å": {"Li": 0.118, "In": 0.067, "Si": 0.065, "O": 0.086}, "rms_displacement_along_one_axis_at_0_K_Å": {"Li": 0.087, "In": 0.033, "Si": 0.04, "O": 0.056}, "rms_displacement_by_axis_at_298_K_Å": {"Li": {"a": 0.132, "b": 0.123, "c": 0.099}, "In": {"a": 0.07, "b": 0.071, "c": 0.061}, "Si": {"a": 0.064, "b": 0.072, "c": 0.061}, "O": {"a": 0.082, "b": 0.095, "c": 0.08}}}, "ground_state": {"method": "r²SCAN", "program": "dft", "energy_above_hull_meV_per_atom": 0, "magnetic_order": "none"}, "notes_on_the_results": {"notes": ["The zone's boundary is listed only where a wave doubles the cell. The softest mode there has 66% of its kinetic energy on O, 21% on In and 11% on Si. O moves furthest."]}, "run_times": {"this_property": ["r²SCAN single point, 33 runs (20 atoms, 64 k-points): 16 to 28 s each on 4 vCPUs (AMD EPYC), summing to 11 min.", "r²SCAN single point, 108 runs (40 atoms, 32 k-points): 8 to 20 s each on 16 vCPUs (AMD EPYC), summing to 26 min.", "r²SCAN DFPT permittivity and Born charges with their ground state (20 atoms, 45 k-points, further k-points of its own for the field's response): 14 s on 16 vCPUs (AMD EPYC).", "phonopy, phonon spectrum and thermal properties from given force constants (20 atoms): 15 s on 4 vCPUs (Intel Xeon).", "phonopy, phonon density of states from given force constants (20 atoms): 5 s on 4 vCPUs (Intel Xeon).", "phonopy, phonon dispersion from given force constants (20 atoms): 2 s on 4 vCPUs (Intel Xeon).", "Together these used 7.6 vCPU-hours."]}}